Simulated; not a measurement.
{"formula": "AgCoF3", "space_group": "P-1", "property": "effective masses", "method": {"name": "r²SCAN+U without spin–orbit coupling or phonons, as the bare bands' conductivity masses, averaged over each edge's carriers at 300 K", "program": "The DFT code and BoltzTraP2 26.3.1"}, "notes": ["A carrier's mass is the harmonic mean over directions.", "The distance to the next band is the least at one k-point, among the states within 0.1 eV of the edge.", "A density-of-states mass is that of one band with both spins which would hold as many carriers.", "The moments are held in their order, which a real crystal may have lost at 300 K. Another order, even of nearly the same energy, can halve or double a heavy mass.", "These masses can depend strongly on the U, and with the same U two codes differed by a quarter in one of our tests. Real carriers in such a crystal may hop as small polarons, which are left out.", "Coordinates of k are in the reciprocal axes of the conventional cell.", "The remaining notes are on the crystal's structure and ground state.", "The crystal's structure is within 0.1 Å of space group R-3.", "In our tests on five chlorides and bromides, the gap in r²SCAN with a U was up to 1.5 eV too narrow. We have tested no fluoride, whose gap may be several eV too narrow.", "r²SCAN+U can choose the wrong magnetic order, or give one to a crystal that really has none.", "With a U, an order of the d orbitals can distort a crystal far more than it really does."], "caution": "Some of these results are doubtful; see the notes after them.", "structure": {"cell": {"a": 5.379, "b": 5.397, "c": 6.305, "alpha": 65.3, "beta": 65.14, "gamma": 60.15}, "sites": [["Ag", "2i", 0.1412, 0.1459, 0.0667], ["Co", "2i", 0.338, 0.337, 0.4862], ["F", "2i", 0.0608, 0.6977, 0.2939], ["F", "2i", 0.3084, 0.5432, 0.7109], ["F", "2i", 0.4595, 0.0609, 0.2875]], "relaxed_in": "r²SCAN+U (U = 2.3 eV on Co)", "starting_structure": "a calculated one from the Alexandria database"}, "values": {"electron_mass_mₑ": 0.51, "electron_masses_by_direction_mₑ": {"at 6° from the normal to the ab plane": 0.49, "at 12° from [1−10]": 0.52, "at 19° from a": 0.53}, "electron_density_of_states_mass_mₑ": 0.32, "effective_density_of_conduction_states_at_300_K_per_cm3": 4.6e+18, "conduction_bottom_at": "Γ", "distance_to_the_next_conduction_band_of_its_spin_eV": "over 5", "distance_to_the_conduction_bottom_of_the_other_spin_eV": 0.15, "hole_mass_mₑ": 7.6, "hole_masses_by_direction_mₑ": {"at 22° from [11−1]": 5.5, "at 11° from [1−10]": 7.3, "at 10° from [011]": 13}, "hole_density_of_states_mass_mₑ": 6.3, "effective_density_of_valence_states_at_300_K_per_cm3": 4e+20, "valence_top_at": "near k = (0.26, 0.09, 0.49)", "distance_to_the_next_valence_band_of_its_spin_eV": 0.06, "distance_to_the_valence_top_of_the_other_spin_eV": 0.22}, "ground_state": {"method": "r²SCAN+U", "program": "dft", "energy_above_hull_meV_per_atom": 40, "magnetic_order": "ferromagnetic", "kind_of_order_is_decided_in_this_method": false}, "notes_on_the_results": {"notes": ["Electrons, whose edge lies at Γ: 0.49 mₑ at 6° from the normal to the ab plane, 0.52 at 12° from [1−10] and 0.53 at 19° from a, with a harmonic mean of 0.51. Their density-of-states mass, that of one band with both spins which would hold as many carriers as all their valleys do, is 0.32 mₑ. At the edge's own wavevector, the next band of its spin lies 5.45 eV higher. Among the states within 0.1 eV of the edge, that vertical distance falls to about 5.05 eV. The other spin's edge lies about 0.15 eV higher.", "The remaining notes are on the crystal's structure and ground state.", "The crystal's relaxation began in space group R-3 with 10 atoms in the primitive cell, and didn't keep that symmetry.", "The crystal lies 40 meV per atom above another structure of this formula, one from our own calculations in space group C2/c.", "The magnetic order is undecided, since the lowest states are too close to rank with confidence.", "The gap depends on the order: in r²SCAN+U and on the same k-points, another state, with opposed spins and no net moment, has a gap that is 0.12 eV wider."], "on_the_method": {"known_error": "We have no test on magnets or on bands as narrow as its holes', whose masses depend strongly on the functional and the U, and whose real carriers often hop as small polarons."}}, "run_times": {"this_property": ["r²SCAN+U single point with band energies, 6 runs (10 atoms, 294 k-points, spin-polarised): from 22 s (bands at 1 k-point) to 48 s (bands at 289 k-points) on 16 vCPUs (AMD EPYC), summing to 3.8 min.", "BoltzTraP2, band interpolation and Boltzmann transport (10 atoms, 10 bands, 720 irreducible k-points): 16 s on 4 vCPUs (AMD EPYC).", "Together these used 62 vCPU-minutes."]}}